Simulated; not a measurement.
{"formula": "AgGaSnS4", "space_group": "I-4", "property": "large polarons", "method": {"name": "r²SCAN+rVV10, by Fröhlich's model and Feynman's solution of it, from the band masses, the Born charges and the vibrations at Γ, with the response to a field in r²SCAN", "program": "dft", "known_error": "In our tests on six simple semiconductors and halides, the electrons' coupling lay within 20% of the value that follows from measurements in five (listed by Devreese, arXiv:cond-mat/0004497) and was half of it in CuCl (whose measured phonon we took from memory), and holes, edges of d or f bands and compounds of Pb, Bi or Po weren't tested."}, "notes": ["Spin–orbit coupling is left out. Where an edge is made of the levels of Sn, other than s levels, it can change that carrier's mass severalfold, and the other values change with the mass.", "Masses are in electron masses, at the polar phonons' energy from each band edge, and α is the Fröhlich coupling. The model leaves out short-range forces, which can trap a carrier whatever its α.", "Here k is in the reciprocal vectors of the cell that is given.", "The remaining notes are on the crystal's structure and ground state.", "r²SCAN+rVV10 puts Cu's and Ag's filled d levels too high, so such a compound's gap is typically 0.6 to 1.1 eV too narrow, and can close."], "values": {"electron_frohlich_coupling": 0.584, "electron_polaron_binding_meV": 18, "electron_polaron_mass_m_e": 0.28, "hole_frohlich_coupling": null, "hole_polaron_binding_meV": null, "hole_polaron_mass_m_e": null, "mean_longitudinal_polar_phonon_meV": 31}, "structure": {"cell": {"a": 5.702, "c": 10.171}, "sites": [["Ag", "2a", 0, 0, 0], ["Ga", "2c", 0, 0.5, 0.25], ["Sn", "2b", 0, 0, 0.5], ["S", "8g", 0.2381, 0.2434, 0.3591]], "relaxed_in": "r²SCAN+rVV10", "starting_structure": "a calculated one, made by putting other elements into a structure from the Materials Project or the Crystallography Open Database and relaxing it with the learned potential PET-OMat"}, "ground_state": {"method": "r²SCAN+rVV10", "program": "dft", "energy_above_hull_meV_per_atom": 37, "magnetic_order": "none"}, "notes_on_the_results": {"notes": ["ε∞ is 6.12 and ε₀ is 9.09, and 1/ε∞ − 1/ε₀, as a mean over directions, is 0.0533. The longitudinal polar modes that screen most lie between 14 and 47 meV. One mean stands for them only roughly.", "Electrons, at Γ: the conductivity mass is 0.25, and α uses ⟨√m⟩² = 0.25. Summed over the polar modes, α is 0.58, and with a mean phonon of 31 meV the length √(ħ/2mω) is 22.1 Å. The polaron is bound by 18.3 meV, and its mass is 0.28.", "Holes, at Γ: the conductivity mass is 0.84, and α uses ⟨√m⟩² = 0.84, over 2 bands. Summed over the polar modes, α is 1.07, and with a mean phonon of 31 meV the length √(ħ/2mω) is 12.1 Å. The polaron is bound by 33.7 meV, and its mass is 1.0. With the band's anisotropy, the coupling is taken to add to the polaron's mass as α = 1.20 would in a round band. By direction and band, the masses run from about 0.21 to 2.7 or more, so one mass stands for them only roughly. None of these numbers for the holes counts as a value, since in r²SCAN+rVV10 another valley at a point near k = (0.63, 0.07, 0.02), or a flat stretch of the band, lies within 0.05 eV of their edge, and the model leaves that out."]}, "run_times": {"this_property": ["r²SCAN+rVV10 finite-difference Γ-point phonons with their ground state (7 atoms, 5×5×5 k-mesh): 74 s on 16 vCPUs (Intel Xeon).", "r²SCAN DFPT permittivity and Born charges with their ground state (7 atoms, 5×5×5 k-mesh, further k-points of its own for the field's response): 26 s on 4 vCPUs (AMD EPYC 9R45).", "r²SCAN+rVV10 single point with band energies, 2 runs (7 atoms, 4×4×4 k-mesh): 10 s (bands at 15 k-points) and 19 s (bands at 49 k-points) on 4 vCPUs (Intel Xeon).", "Together these used 23 vCPU-minutes."]}}